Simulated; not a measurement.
{"formula": "RbAg2Cl3", "space_group": "Immm", "property": "relaxed structure and formation energy", "method": {"name": "r²SCAN+rVV10", "program": "dft"}, "notes": ["A learned potential took the relaxation's first steps, and DFT finished it. No distortion of lower symmetry was looked for, except any that an order of spins or orbitals brings, so the crystal may be unstable against one.", "The hull is built from a list of measured and predicted phases of these elements, in the same method. Most of those were relaxed by a learned potential and then loosely by DFT, which in a few left the potential's cell as it was.", "In our tests the cohesive energies of 22 transition metals missed by 0.4 eV per atom on average, and a compound carries its elements' errors in proportion.", "A label such as Cl1 counts that element's sites, in the structure's order.", "The formation energy is relative to bcc Rb, fcc Ag and Cl₂ molecules.", "r²SCAN+rVV10 puts Cu's and Ag's filled d levels too high, so such a compound's gap is typically 1 to 2 eV too narrow, and can close."], "structure": {"cell": {"a": 4.072, "b": 5.472, "c": 13.862}, "sites": [["Rb", "2a", 0, 0, 0], ["Ag", "4i", 0, 0, 0.3145], ["Cl", "2c", 0.5, 0.5, 0], ["Cl", "4j", 0.5, 0, 0.1905]], "relaxed_in": "r²SCAN+rVV10", "before_relaxation": {"source": "a calculated one, made by putting other elements into a structure from the Materials Project or the Crystallography Open Database and relaxing it with the learned potential PET-OMat", "space_group": "Immm", "cell": {"a": 4.343, "b": 5.634, "c": 13.744}, "sites": [["Rb", "2a", 0, 0, 0], ["Ag", "4i", 0, 0, 0.311], ["Cl", "2c", 0.5, 0.5, 0], ["Cl", "4j", 0.5, 0, 0.1973]]}}, "values": {"formation_energy_eV_per_atom": -1.2, "energy_above_hull_meV_per_atom": 14, "cohesive_energy_eV_per_atom": 3.05, "band_gap_eV": 1.8, "gap_is_direct": false, "least_direct_gap_eV": 2.67, "density_g_per_cm3": 4.38, "volume_Å3_per_atom": 25.74, "magnetic_order": "none", "dimensions_of_bonding": 3, "is_polar": false, "nearest_neighbours_Å": {"Ag–Cl": 2.57, "Rb–Cl": 3.33}, "neighbours": {"Rb": "8 Cl (4 at 3.33 and 4 at 3.41 Å) [RbCl₈ cube]", "Ag": "5 Cl (1 at 2.57, 2 at 2.66 and 2 at 2.74 Å) [AgCl₅ trigonal bipyramid]", "Cl1": "2 Ag at 2.57 Å (180° apart) and 4 Rb at 3.41 Å", "Cl2": "4 Ag (2 at 2.66 and 2 at 2.74 Å) and 2 Rb at 3.33 Å"}, "shortest_distances_of_other_pairs_Å": {"Ag–Ag": 3.85}, "lowest_mixture_of_other_formulas": [{"formula": "AgCl", "space_group": "Fm-3m", "share_of_atoms": 0.5, "formation_energy_eV_per_atom": -0.673, "structure_is_from": "the Materials Project"}, {"formula": "Rb2AgCl3", "space_group": "Pnma", "share_of_atoms": 0.5, "formation_energy_eV_per_atom": -1.755, "structure_is_from": "the Materials Project"}], "energy_above_that_mixture_meV_per_atom": 14}, "notes_on_the_results": {"notes": ["Through its 5 Cl, Ag shares edges with 4 Ag, and corners with 5 Ag (Ag–Cl–Ag 100 to 180°). That count leaves out Rb.", "Another structure of this formula, one from Alexandria in space group Cmc2_1, lies 73 meV per atom above the crystal.", "No moments survive from a start with parallel spins.", "The band gap is indirect, from the zone-boundary point k = (0.5, 0.5, 0) to Γ. The least direct gap lies at Γ. Here k is in the reciprocal axes of the conventional cell."], "on_the_method": {"known_error": "On compounds with a large volume per atom in our tests, it missed measured formation enthalpies by 0.06 eV per atom and volumes by 1.7% on average. Its competing phases and elements may have used any of our builds. Put on one zero, their energies agreed within 0.13 meV per atom in nine of ten, but about one magnetic run in fifty ended in another state."}}, "run_times": {"relaxation_and_ground_state": ["r²SCAN+rVV10 single point, 2 runs (6 atoms): 9 s (240 k-points) and 14 s (64 k-points, spin-polarised) on 4 vCPUs (Intel Xeon).", "r²SCAN+rVV10 relaxation (6 atoms, 64 k-points, 6 steps): 14 s on 4 vCPUs (Intel Xeon).", "r²SCAN+rVV10 single point with band energies, 2 runs (6 atoms, 72 k-points): 11 s (bands at 17 k-points) and 14 s (bands at 79 k-points) on 4 vCPUs (Intel Xeon).", "Together these used 4.1 vCPU-minutes."]}}